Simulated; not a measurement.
{"material": "amorphous Ge₂₂Sb₁₈Se₆₀", "family": "infrared chalcogenide glasses", "design": {"base": "Se", "second": "Sb", "second_percent": 18, "third": "Ge", "third_percent": 22, "fourth": null, "fourth_percent": 0}, "nominal_atomic_percent": {"Ge": 22.0, "Sb": 18.0, "Se": 60.0}, "method": "One cell of this glass, which learned potentials quenched from the melt and DFT then relaxed. One cell's values scatter about the glass's. The melts were cooled under a load, which was chosen to bring six trial glasses near their measured densities. So fast a quench leaves more disorder than a real glass has, and the composition may really crystallise or unmix. VASP then calculated the cells in r²SCAN+rVV10 at one k-point, without spin. A cell counts as relaxed if no force is over 0.15 eV/Å. A learned potential proposes how the ions follow a strain or a field, and directions in which it slides are pinned. That can leave one cell's modulus a fifth too high. The moduli are Voigt's averages, an upper bound. Neighbours are counted within 0.4 Å of the sum of their covalent radii but not across four-membered rings, and their means are over the atoms. The mean bond length averages each kind of bond's median. The formation energy is from the elements' crystals and molecules, whose runs had their own cutoff and k-meshes, with no correction. The electrons' responses are plain r²SCAN's. The spectrum is of independent electrons on a finer mesh, with the empty bands raised by HSE06's shift. Tauc's line is fitted where α is 100,000 to 400,000 per cm. The index is at 1550 nm, from that spectrum alone. The index leaves out the defects' absorption, below the Tauc gap or under 0.25 eV in r²SCAN. A nearly gapless cell's index can be a fifth from the others'.", "check_against_measurements": {"summary": "Against measurements on chalcogenide films and glasses, this method's mean error, and its root-mean-square error in a change, were: density 3% low and 4% (32 cases, and 1 with no value); Young's modulus 14% low and 20% (32 cases); index 7% high and 11% (18 cases); dielectric constant κ 4% high and 24% (8 cases, and 2 with no value); Tauc gap 22% low and 29% (27 cases). Over amorphous materials of all sorts, they were 1% high and 2% for 50 bond lengths, and 1% high and 13% for 53 coordination numbers. Between like materials the Tauc gap did no better than predicting no change. There were too few cases to judge dielectric constant κ. No formation energy or thermal conductivity was compared.", "properties": {"density": {"bar": "met", "least_change_taken_as_resolved": "10%"}, "Young's modulus": {"bar": "missed, with an error in a change of 20%, against a bar of 13% and 44% for predicting no change", "least_change_taken_as_resolved": "22%"}, "refractive index": {"bar": "missed, with an error in a change of 11%, against a bar of 3.5% and 22% for predicting no change", "least_change_taken_as_resolved": "13%"}, "mean bond length": {"bar": "missed, with an error in a change of 2.7% among films, against a bar of 2% and 22% for predicting no change", "least_change_taken_as_resolved": "4%"}, "mean coordination number": {"bar": "missed, with an error in a change of 13% (15% among films), against a bar of 10% and 69% for predicting no change", "least_change_taken_as_resolved": "17%"}}, "failed": {"Tauc gap, between like materials": "an error in a change of 29%, against a bar of 9% and 24% for predicting no change"}}, "atoms_in_the_cell": {"Ge": 22, "Sb": 18, "Se": 60}, "density_g_per_cm3": 4.81, "youngs_modulus_gpa": 22.008, "mean_coordination": 2.7, "mean_bond_length_angstrom": 2.515, "formation_energy_ev_per_atom": -0.183, "static_dielectric_constant": 17.046, "refractive_index": 3.029, "tauc_gap_ev": 1.25, "bulk_modulus_gpa": 16.506, "shear_modulus_gpa": 8.612, "electronic_dielectric_constant": 9.053, "hse06_gap_between_levels_at_gamma_ev": 0.844, "failures": [], "structure_from_the_learned_potential": {"cubic_cell_side_angstrom": 14.292, "positions_angstrom": {"Ge": [[4.6, 9.051, 10.599], [10.522, 2.289, 8.751], [13.583, 9.104, 0.627], [12.364, 3.264, 10.158], [12.807, 3.736, 5.561], [10.638, 0.43, 0.826], [10.854, 11.556, 10.867], [6.851, 14.14, 5.549], [11.587, 10.949, 6.771], [6.542, 7.776, 7.628], [13.173, 8.708, 11.264], [10.929, 6.54, 14.221], [2.954, 9.887, 5.055], [7.782, 7.872, 1.374], [1.899, 10.147, 12.752], [10.475, 10.592, 1.724], [6.095, 8.421, 4.641], [1.745, 2.196, 9.337], [3.125, 4.562, 3.027], [0.202, 11.834, 5.088], [0.032, 2.02, 1.373], [3.104, 2.308, 0.131]], "Sb": [[0.232, 6.68, 3.771], [3.269, 12.758, 0.856], [10.774, 3.411, 2.318], [4.155, 4.007, 10.645], [6.224, 4.741, 0.486], [3.407, 12.503, 5.95], [7.249, 11.162, 13.151], [1.673, 9.592, 8.613], [10.76, 3.124, 12.354], [7.067, 13.633, 2.124], [9.044, 13.01, 8.178], [6.962, 2.082, 8.789], [0.169, 14.227, 12.802], [9.967, 8.004, 6.423], [7.806, 5.303, 10.683], [12.206, 5.711, 8.89], [10.537, 1.343, 6.211], [4.03, 2.728, 6.071]], "Se": [[4.893, 7.12, 9.235], [9.391, 12.69, 0.699], [8.512, 13.076, 4.197], [12.218, 12.25, 4.849], [12.167, 4.229, 0.034], [9.327, 10.543, 6.224], [4.157, 8.721, 3.346], [5.135, 4.051, 8.059], [8.492, 11.372, 10.021], [2.144, 1.341, 7.147], [5.641, 7.286, 0.582], [11.857, 0.975, 2.781], [3.726, 4.479, 13.751], [1.726, 4.491, 9.663], [2.579, 8.179, 6.678], [12.453, 8.756, 6.886], [6.45, 6.334, 5.735], [1.654, 13.479, 4.265], [0.053, 10.815, 11.379], [1.567, 9.902, 0.803], [13.755, 7.461, 13.21], [12.564, 7.821, 2.372], [11.961, 12.326, 8.661], [3.255, 12.105, 12.621], [0.793, 9.869, 3.962], [8.968, 5.81, 1.48], [6.597, 9.016, 11.836], [3.858, 10.936, 9.384], [13.203, 1.506, 6.067], [2.819, 8.134, 11.896], [5.913, 11.357, 1.19], [2.609, 4.833, 5.305], [3.599, 1.468, 10.683], [1.896, 6.17, 1.783], [6.051, 9.845, 6.539], [8.931, 2.067, 0.86], [7.499, 2.07, 6.009], [13.552, 4.23, 3.351], [9.033, 9.308, 14.146], [4.643, 0.553, 14.154], [11.863, 0.449, 13.01], [13.855, 1.323, 9.9], [6.357, 13.227, 7.661], [6.943, 3.061, 11.6], [5.49, 4.25, 2.945], [10.951, 9.067, 10.753], [0.598, 13.771, 1.042], [2.428, 2.258, 2.456], [14.204, 7.077, 9.852], [8.755, 4.083, 8.491], [9.275, 0.664, 10.016], [8.019, 9.071, 3.4], [5.004, 14.028, 4.058], [1.045, 2.418, 13.167], [8.663, 7.8, 8.713], [1.004, 11.904, 7.4], [10.2, 5.718, 11.739], [10.432, 3.871, 5.441], [13.865, 5.35, 6.907], [12.29, 10.986, 0.132]]}}, "structure_relaxed_by_dft": {"cubic_cell_side_angstrom": 14.332, "positions_angstrom": {"Ge": [[4.669, 9.136, 10.795], [10.7, 2.27, 8.673], [13.339, 9.361, 0.757], [12.501, 3.298, 10.113], [12.888, 4.243, 5.38], [10.853, 14.042, 0.558], [10.658, 11.43, 11.043], [7.039, 14.179, 5.281], [11.618, 11.008, 6.955], [6.518, 7.834, 7.626], [13.015, 8.605, 11.513], [11.048, 6.764, 1.166], [2.826, 10.005, 5.078], [7.918, 7.71, 1.674], [1.752, 10.068, 12.942], [10.307, 10.423, 1.647], [5.972, 8.564, 4.618], [1.839, 2.261, 9.242], [3.329, 4.354, 3.09], [0.229, 12.003, 5.323], [14.173, 2.128, 1.429], [3.084, 2.26, 0.202]], "Sb": [[0.775, 6.74, 3.652], [3.115, 12.802, 0.961], [10.59, 2.952, 1.959], [4.294, 4.023, 10.614], [6.502, 4.525, 0.801], [3.526, 12.648, 5.833], [6.388, 11.9, 12.824], [1.728, 9.725, 8.723], [10.858, 2.876, 12.291], [7.165, 13.597, 1.647], [9.128, 13.022, 8.158], [7.09, 2.023, 8.657], [0.365, 0.15, 12.664], [9.912, 8.123, 6.217], [7.969, 5.179, 10.685], [12.297, 5.8, 8.91], [10.929, 1.579, 6.019], [4.223, 2.637, 6.069]], "Se": [[5.006, 7.21, 9.393], [8.723, 12.372, 14.074], [8.607, 13.083, 3.806], [12.286, 12.513, 5.189], [12.23, 3.789, 14.327], [9.388, 10.697, 6.205], [3.989, 8.837, 3.345], [5.317, 4.047, 8.044], [8.325, 11.452, 9.996], [2.386, 1.184, 7.199], [5.852, 7.051, 0.741], [12.065, 0.885, 2.57], [4.152, 4.26, 13.872], [1.915, 4.556, 9.352], [2.614, 8.316, 6.769], [12.376, 8.764, 6.893], [6.335, 6.453, 5.687], [1.636, 13.61, 4.313], [14.23, 10.695, 11.574], [1.367, 9.84, 0.96], [13.356, 7.481, 13.603], [12.095, 8.668, 2.68], [11.971, 12.237, 8.951], [3.029, 12.058, 12.763], [0.56, 9.95, 4.226], [9.049, 5.906, 2.638], [6.594, 9.39, 12.161], [3.939, 10.999, 9.537], [13.55, 2.056, 5.909], [2.862, 8.144, 12.051], [5.634, 11.44, 1.014], [2.582, 4.623, 5.326], [3.617, 1.532, 10.692], [2.227, 5.955, 1.728], [6.056, 9.929, 6.565], [9.073, 1.575, 0.383], [7.779, 2.031, 5.874], [13.209, 4.99, 3.148], [9.427, 8.57, 0.035], [4.488, 0.428, 14.107], [12.094, 0.246, 12.7], [14.003, 1.377, 9.786], [6.531, 13.267, 7.423], [6.919, 2.912, 11.425], [5.732, 3.972, 3.193], [10.831, 8.933, 10.814], [0.485, 13.935, 0.886], [2.505, 2.112, 2.516], [14.191, 6.943, 10.253], [8.881, 4.018, 8.429], [9.403, 0.664, 9.935], [7.768, 9.426, 3.324], [5.048, 14.092, 3.988], [1.079, 2.667, 13.247], [8.697, 7.752, 8.554], [1.162, 12.072, 7.592], [10.091, 5.466, 12.042], [10.525, 4.127, 5.53], [13.929, 5.776, 6.867], [12.091, 11.235, 0.12]]}}, "run_times": ["melt and quench on a learned NEP in LAMMPS, and an anneal on PET-MAD-S 1.6, 6 runs (100 atoms): 854 to 956 s each on 4 vCPUs (AMD EPYC).", "r²SCAN+rVV10 relaxation in VASP, 6 runs (100 atoms): 924 to 1,416 s each on 16 vCPUs (AMD EPYC, Intel Xeon).", "r²SCAN response to a field in VASP, 4 runs (100 atoms): 1,661 to 2,506 s each on 16 vCPUs (AMD EPYC, Intel Xeon).", "r²SCAN+rVV10 force constants in VASP, 4 runs (100 atoms): 514 to 624 s each on 16 vCPUs (AMD EPYC, Intel Xeon).", "r²SCAN+rVV10 elastic constants in VASP, 5 runs (100 atoms): 620 to 1,216 s each on 16 vCPUs (AMD EPYC, Intel Xeon).", "HSE06 levels in VASP, 4 runs (100 atoms): 146 to 219 s each on 16 vCPUs (AMD EPYC, Intel Xeon).", "r²SCAN optical spectrum in VASP, 4 runs (100 atoms): 461 to 686 s each on 16 vCPUs (AMD EPYC, Intel Xeon).", "r²SCAN+rVV10 elastic constants in VASP, with no result: 977 s on 16 vCPUs (Intel Xeon)."]}